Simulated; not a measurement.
{"material": "amorphous SiO₂/largely crystalline HfO₂ with an oxide layer of 75% Ba and 25% Lu", "family": "dipole layers between amorphous silica and largely crystalline hafnia", "design": {"dopant": "Ba", "codopant": "Lu", "share": 25}, "added_cations_1e14_per_cm2": {"Ba": 5.44, "Lu": 1.81}, "method": "Learned potentials made this structure. NEP89 quenched the two films, and PET-MAD relaxed them, and then, with every mass set to 25 u, melted the middle of the stack at 5000 K, held it at 3200 K for 4.5 ps, cooled it to 1400 K in 9 ps and then to 100 K, and relaxed it. r²SCAN in our DFT code at 500 eV (PAW, Γ point, dipole correction) then relaxed it for up to 12 steps, towards 0.12 eV/Å. Atoms tagged 0 stayed where the potentials put them, and those tagged 2 moved as one body. The undoped stacks' and crystalline oxides' values were calculated beforehand in our DFT code, with the same PAW files. A threshold shift is the vacuum step of a blank, which is the same stack with a layer of HfO₂, less this stack's.", "check_against_measurements": {"summary": "This method missed its check against measured shifts twice. At first, against the stack with no layer, only three of La, Al, Y, Mg and Sc had the right sign, where four were asked. The blank was brought in after that, and Ti, Ta, Sr and three lanthanides were tried, the last with Y standing in for them in the melt. Differences between layers were then 0.32 V off (root mean square), where 0.25 was allowed and predicting no change gives 0.44. Against the blank, ten of the 11 shifts were too negative, and two of the three measured as positive weren't reproduced. The most negative shift was about twice the largest reported for it, and for the four new elements with negative measured shifts, differences were no better than predicting none. So the check supports a large change's direction, and not its size. Most measured doses are unknown, and two values are inferred from abstracts. The other elements, and the gap, thickness and energy, are unchecked.", "properties": {"threshold shift": {"bar": "missed, with differences between layers 0.32 V off, where 0.25 was allowed and predicting no change gives 0.44, and two of three measured positive shifts not reproduced", "least_change_taken_as_resolved": "0.75 V"}}}, "limits": "There is no silicon channel, gate metal or fixed charge, and the layer was put at the interface by hand. The potentials have no explicit long-range electrostatics. PET-MAD's energies favour large dipoles more than r²SCAN's do, so it probably exaggerates differences between layers. The slab's free faces can set its gap. The melt's height is fixed by an assumed volume for each oxide, which the added thickness mostly repeats.", "zero_of_the_shifts": "The blank only adds HfO₂ to HfO₂, which should shift nothing, yet its vacuum step lies 0.26 ± 0.05 V from that of the stack with no layer, for an unknown cause. So the zero of these shifts is unsure by about that much, and those from the blank were mostly more negative than the measured ones.", "cells": 128, "threshold_shift_V": {"mean": -1.091, "standard_error": 0.083}, "added_thickness_angstrom": {"mean": 2.914, "standard_error": 0.026}, "slab_gap_r2SCAN_plus_HSE06_opening_eV": {"mean": 4.782, "standard_error": 0.051}, "energy_per_cation_from_crystalline_oxide_eV": {"mean": -1.173, "standard_error": 0.03}, "single_cells_shifts_V": [0.48, -1.0, 0.3, -0.59, -1.76, -0.58, -3.06, -0.86, -2.31, -0.64, 0.25, -1.58, -1.36, -0.78, -1.74, -0.66, -2.19, -1.76, 0.44, -1.92, -0.88, -0.91, -1.64, -0.4, 1.03, -0.82, -0.68, -3.42, -1.39, -1.58, 0.54, -2.94, -2.93, -1.63, -0.59, -2.08, -1.79, -1.45, -0.97, -1.18, -1.39, -0.42, 0.94, -1.38, 0.05, 0.07, 0.91, 0.9, -0.64, -1.17, -0.82, -1.61, -1.63, -1.09, -0.6, -2.88, -1.89, -1.04, -0.64, -1.79, -0.84, -1.7, -0.85, -2.11, -1.89, -1.27, -1.26, -1.63, -1.34, -0.16, -1.59, 0.14, 0.54, -1.25, -2.7, -1.77, -1.29, -1.79, -1.91, -0.46, -1.89, -1.42, -2.23, 1.23, -1.36, -2.63, -1.0, -0.56, -1.72, 0.46, -0.63, -0.15, -0.79, -0.02, -1.04, -0.02, -1.79, -0.88, -2.73, -1.22, -1.1, -2.05, -2.01, -1.31, -0.84, -1.65, -0.14, -1.63, -2.9, -0.77, -0.85, -1.28, -2.13, -0.47, -1.29, -1.26, -0.71, -1.07, -2.09, 0.19, -1.0, -1.04, -0.09, -1.53, -1.42, -0.33, 0.73, -0.93], "report": "Means over 128 cells, each ± its standard error. Learned potentials melted, quenched and relaxed them, and r²SCAN relaxed their middles further.\nThreshold shift from the blank: −1.09 ± 0.08 V. Single cells scatter by 0.94 V, with quartiles of −1.70, −1.13 and −0.60 V.\nThat is a dipole of −0.40 ± 0.03 D for each added cation, counted positive where the hafnia's side is positive.\nFrom the stack with no layer, the shift would be −0.83 ± 0.09 V. The check against measurements didn't settle which zero is better.\nFormal ionic charges on the same atoms, with no electronic screening, would give −1.40 ± 0.34 V from the blank.\nIn 4 of the cells, HSE06 at fixed atoms moves the shift by +0.03 ± 0.01 V. That isn't included.\nNo measured shift was compared for Ba.\nNo measured shift was compared for Lu.\nBa: effective coordination number 5.5, with Ba–O bonds of 2.70 Å. Of its oxygens, 55% also bind Si and 52% Hf. Its depths have a standard deviation of 2.1 Å.\nLu: effective coordination number 5.2, with Lu–O bonds of 2.19 Å. Of its oxygens, 40% also bind Si and 61% Hf. Its depths have a standard deviation of 2.4 Å.\nAgainst the stack with no layer, Si–O–Si bridges change by −1.5 ± 0.2 a cell, and oxygens on just one Si by +3.1 ± 0.3. Against the blank, whose HfO₂ itself opens about two bridges, they change by +0.6 ± 0.2 and −1.0 ± 0.4.\nThickness added to the stack with no layer: +2.91 ± 0.03 Å. The melt was held 3.00 Å taller, by an assumed 41.3 Å³ for each added cation with its oxygen, so this thickness mostly repeats an input.\nGap of the whole slab: 4.78 ± 0.05 eV, against 5.09 in the blank. It is r²SCAN's mean of 3.73 eV, plus the 1.05 eV that HSE06 adds in 4 of the cells.\nIn r²SCAN the highest filled state lies 92% on O, with 23% in the two unmelted outer layers. In r²SCAN the lowest empty state lies 55% on O, 26% on Hf, 11% on Si, 8% on Ba, with 55% in the two unmelted outer layers. A state's shares are as our DFT code divides it among the atoms, and another division would give other shares.\nEnergy to take in a cation from BaO (space group 225, relaxed in r²SCAN in VASP) and Lu₂O₃ (space group 206, relaxed in r²SCAN in VASP): −1.17 ± 0.03 eV. It includes what the fast quench leaves in the glass.\nr²SCAN's root mean square force on the melted atoms was 0.26 eV/Å before it relaxed them. The largest force left in a cell has a median of 0.10 eV/Å, and is at most 2.20.", "run_times": ["melt and quench of 2 cells with the learned potential PET-MAD, 64 runs (161 atoms): 1,954 to 5,116 s each on 4 vCPUs (AMD EPYC, Intel Xeon).", "r²SCAN relaxation in our DFT code, 128 runs (161 atoms): 110 to 1,022 s each on 16 vCPUs (AMD EPYC, Intel Xeon).", "HSE06 single point in our DFT code, 4 runs (161 atoms): 421 to 685 s each on 16 vCPUs (AMD EPYC, Intel Xeon)."]}